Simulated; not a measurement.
{"formula": "Th2Tl", "space_group": "I4/mcm", "property": "surface energy and work function", "of": {"face": "(2 1 1)", "termination": "Tl, with Th at 0.30 Å beneath it as cut"}, "method": {"name": "r²SCAN on a slab", "program": "dft", "known_error": "In our r²SCAN tests, work functions were 0.2 eV too low on average and up to 0.7 (37 faces of 16 crystals), and five elements' mean surface energies within 21% of measurement; compounds' are untested."}, "notes": ["The surface stress is rough: in our test on one face of a metal, it went from 0.8 to 1.9 N/m with the mesh and the thickness.", "The slab is bare and stoichiometric. A learned potential (PET-OMat) chose its cut and starting positions, from which r²SCAN relaxed it. A reconstruction may have been missed, and no other thickness was tried.", "The values leave out spin–orbit coupling."], "values": {"surface_energy_J_per_m2": 1.07, "work_function_eV": 3.55, "tensile_surface_stress_averaged_over_directions_N_per_m": 1.3, "outer_atoms_move_out_from_slab_middle_A": {"Tl": 0.12}}, "structure": {"cell": {"a": 7.789, "c": 6.18}, "sites": [["Th", "8h", 0.1516, 0.6516, 0], ["Tl", "4a", 0, 0, 0.25]], "relaxed_in": "r²SCAN", "starting_structure": "a calculated one from the Materials Project", "slab": {"atoms": 30, "thickness_A": 15.2, "surface_cell": {"a": 6.32, "b": 9.94, "gamma": 79.7}}}, "ground_state": {"method": "r²SCAN", "program": "dft", "energy_above_hull_meV_per_atom": 3, "magnetic_order": "none"}, "notes_on_the_results": {"notes": ["The cut breaks 13.0 Th–Tl (3.34 Å), 11.3 Th–Th (3.34 to 3.89 Å) and 1.6 Tl–Tl (3.09 Å) bonds per nm², for the two new faces together."]}, "run_times": {"this_property": ["The learned potential PET-OMat, first guess at the structure, which DFT may not use (6 atoms): 8 s on 4 vCPUs (AMD EPYC).", "The learned potential PET-OMat, screening and relaxations of candidate slabs, 3 runs (at most 112 atoms): from 42 s (1 face) to 3.1 min (14 faces) on 16 vCPUs (AMD EPYC), summing to 4.5 min.", "r²SCAN relaxation in a fixed cell, 3 runs (cell with vacuum): from 37 s (18 atoms, 36 k-points, 7 steps) to 2.8 min (36 atoms, 24 k-points, 5 steps) on 16 vCPUs (AMD EPYC), summing to 4.2 min.", "r²SCAN relaxation in a fixed cell (18 atoms, 36 k-points, cell with vacuum, 5 steps): 2.4 min on 4 vCPUs (AMD EPYC).", "r²SCAN single point, 5 runs: from 41 s (6 atoms, 1,134 k-points) to 5.7 min (18 atoms, 81 k-points, cell with vacuum) on 4 vCPUs, summing to 14 min.", "r²SCAN single point, 3 runs: from 31 s (18 atoms, 81 k-points, cell with vacuum) to 3.9 min (36 atoms, 54 k-points, cell with vacuum) on 16 vCPUs (AMD EPYC), summing to 5.3 min.", "Together these used 4.8 vCPU-hours.", "These runs were for 4 cuts of its faces together."]}}